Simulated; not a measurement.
{"formula": "La4MnOSe6", "space_group": "P6_3mc", "property": "electronic permittivity and Born charges", "method": {"name": "HSE06 perturbation theory, with the ions held, on the structure from r²SCAN, in its magnetic order", "program": "dft", "known_error": "In our tests of HSE06 on 15 magnetic insulators, beside four in which it gave no value or didn't finish, the electronic permittivity was typically 6% from the measured one, and no crystal's mean error was much over 10%, except in two compounds of Eu, whose values were 20 and 51% too high."}, "notes": ["The indices and the reflectance, at normal incidence, hold well below the gap and above the vibrations, and the polarisability is by Clausius and Mossotti's relation. A single permittivity is a mean over directions, and the single index and the reflectance follow from the mean electronic permittivity. The principal indices are listed lowest first, and the birefringence is their spread.", "Tensors have x along a and y in the plane of a and b, and a Born tensor is that of the atom at its site's listed position, with a row for each direction of the field. An element's sites are numbered in the structure's order.", "The structure's stability wasn't tested in HSE06.", "The remaining notes are on the crystal's structure and ground state.", "r²SCAN can choose the wrong magnetic order, or give one to a crystal that really has none."], "caution": "Some of these results are doubtful; see the notes after them.", "values": {"electronic_permittivity": 7.32, "refractive_index": 2.71, "principal_refractive_indices": [2.696, 2.696, 2.724], "birefringence": 0.028, "reflectance_below_the_gap": 0.212, "electronic_polarisability_Å3_per_formula_unit": 48.0, "electronic_permittivity_tensor": [[7.27, 0, 0], [0, 7.27, 0], [0, 0, 7.42]], "born_charges_e": [{"site": "La1", "mean": 4.49, "tensor": [[4.37, 0, 0], [0, 4.37, 0], [0, 0, 4.73]]}, {"site": "La2", "mean": 4.25, "tensor": [[4.43, -0.16, 0.22], [-0.16, 4.25, -0.12], [-0.06, 0.04, 4.08]]}, {"site": "Mn", "mean": 2.41, "tensor": [[2.09, 0, 0], [0, 2.09, 0], [0, 0, 3.05]]}, {"site": "O", "mean": -3.49, "tensor": [[-3.44, 0, 0], [0, -3.44, 0], [0, 0, -3.6]]}, {"site": "Se1", "mean": -2.64, "tensor": [[-2.68, 0.08, -0.36], [0.08, -2.58, 0.21], [-0.16, 0.09, -2.67]]}, {"site": "Se2", "mean": -2.74, "tensor": [[-2.74, 0.05, -0.05], [0.05, -2.68, 0.03], [-0.19, 0.11, -2.8]]}]}, "structure": {"cell": {"a": 9.814, "c": 7.114}, "sites": [["La", "2b", "1/3", "2/3", 0], ["La", "6c", 0.1999, 0.8001, 0.4524], ["Mn", "2a", 0, 0, 0.2789], ["O", "2b", "1/3", "2/3", 0.3362], ["Se", "6c", 0.1247, 0.8753, 0.0552], ["Se", "6c", 0.47, 0.53, 0.7373]], "relaxed_in": "r²SCAN", "starting_structure": "a measured one from the Crystallography Open Database"}, "ground_state": {"method": "r²SCAN", "program": "dft", "energy_above_hull_meV_per_atom": 5, "magnetic_order": "antiferromagnetic"}, "notes_on_the_results": {"notes": ["Those differ slightly, which adds to the error of any difference between the runs, and can by itself fail a check.", "The field's k-mesh was a little too coarse. So HSE06's response is corrected by half of the change that PBEsol+U shows from that mesh to a converged one, since HSE06's electronic permittivity changed by about that share in our tests. Uncorrected, the mean electronic permittivity is 7.17.", "The remaining notes are on the crystal's structure and ground state.", "Without a U, the gap in r²SCAN of a compound with moments on an open d shell can be several times too narrow."]}, "run_times": {"this_property": ["HSE06 single point (24 atoms, 12 k-points, spin-polarised): 2.6 min on 16 vCPUs (AMD EPYC).", "HSE06 DFPT permittivity and Born charges with their ground state (24 atoms, 12 k-points, spin-polarised): 30 min on 32 vCPUs (AMD EPYC).", "PBEsol+U single point (24 atoms, 36 k-points, spin-polarised): 79 s on 4 vCPUs (AMD EPYC).", "PBEsol+U single point (24 atoms, 96 k-points, spin-polarised): 23 s on 16 vCPUs (AMD EPYC).", "PBEsol+U single point with band energies, 3 runs (24 atoms, 96 k-points, spin-polarised): from 69 s (bands at 21 k-points) to 2.4 min (bands at 75 k-points) on 16 vCPUs (AMD EPYC), summing to 5.2 min.", "PBEsol+U DFPT permittivity and Born charges with their ground state (24 atoms, 12 k-points, spin-polarised): 3.9 min on 16 vCPUs (AMD EPYC).", "PBEsol+U DFPT permittivity and Born charges with their ground state (24 atoms, 36 k-points, further k-points of its own for the field's response, spin-polarised): 3.6 min on 16 vCPUs (AMD EPYC).", "Together these used 20 vCPU-hours."]}}